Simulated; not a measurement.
{"subject": "Segregation of H as an interstitial to the Σ3 (111)[1-10] symmetric tilt boundary of RhAl (CsCl type)", "series": ["Guests as interstitials at the Σ3 (111)[1-10] symmetric tilt boundary of RhAl (CsCl type), in which the guest changes", "H as an interstitial at the grain boundaries of RhAl (CsCl type), in which the boundary changes"], "method": "Plane-wave PAW r²SCAN, at a cutoff of 510 eV, with no spin–orbit coupling, zero-point energy or entropy. The periodic cell has 112 sites and one guest for every 0.61 nm² of the boundary, 8.4 Å from its images. Its size is fixed, and its second boundary, whose atoms are held, is 12.4 Å away. The learned potential PET-MAD proposed forms at the boundary from 45 starts. r²SCAN relaxed 2 of those forms, mostly the likeliest to be lowest. The perfect crystal, in a cell of 128 sites, was searched likewise. Throughout, the perfect crystal included, the guest is an added atom. It may prefer another sort of site, which isn't compared here. A guest beside a vacancy wasn't tried, and a large one may lie lower there. Relaxations ran to 0.015 eV/Å, looser than the program's default, on 6 k-points with a Gaussian smearing of 0.25 eV. Each energy is a single point on 39 k-points, at a smearing of 0.15 eV, with a search for lower electronic states, extrapolated to no smearing. In those the program solves a few k-points and interpolates to the rest, which isn't its default, and the search's trials take a coarser mesh. The other cells' meshes are about as dense. The other methods are such single points on r²SCAN's lowest structures, scaled to their own volume of RhAl: PBEsol (480 eV, lengths × 0.9977) and RPBE (480 eV, lengths × 1.0142). Neighbours are an element's atoms up to 1.25 times as far as its nearest. A Bader charge is left out where the program warned that the basins are ill-defined. A segregation energy is a form's energy less that of the guest's lowest form in the perfect crystal, so a negative one means that the boundary binds it. Whether the guest would dissolve or precipitate isn't tested.", "known_errors": "In our tests on 6 cases in conducting compounds, twice the area moved the lowest segregation energy by 0.03 eV on average (3% of the mean size, and at most 0.05 eV), and the change in the work of separation by 0.02 eV on average (2% of the mean size, and at most 0.03 eV). Harder searches on other potentials found a form over 0.05 eV lower, in the bulk or at the boundary, in 1 of 20 random cases, and on the faces in 1 of 20. The wider cells were of NiAl, RuAl and TiN, the searches were in those, ZrN and TaN, and neither had a silicide or an antisite. An added guest in a conducting compound has many forms. ", "lab_check": "Too few measurements could be compared to pass or fail our segregation energies in conducting compounds. Against the only one, a loosely measured free energy in NiAl, r²SCAN bound the guest too strongly, by 438% of the measured size.", "clean_boundary": {"method": "r²SCAN", "crystal": "CsCl type", "sigma": 3, "disorientation_deg": 60.0, "energy_J_m2": 1.667, "excess_volume_A": 0.4, "work_of_separation_J_m2": 3.26, "roomiest_hole_radius_A": 2.08, "roomiest_hole_radius_in_the_bulk_A": 1.67, "repeat_in_coincidence_cells": 1, "found_by": "A search of 989 trials on interatomic potentials, ranked by the learned PET-MAD, varied the grains' slide, the boundary's number of atoms and its repeat, at the crystal's composition. r²SCAN relaxed the lowest candidates, and this is the lowest of those that ended soundly, or the simplest that ties with it."}, "in_the_perfect_crystal": [{"form": "interstitial", "r²SCAN": {"nearest_site_of_the_clean_cell_A": 1.49, "guest_to_neighbours_A": {"Rh": [1.63, 1.63], "Al": [2.14, 2.14, 2.15, 2.15]}, "guest_Voronoi_volume_A3": 7.5, "largest_move_of_the_host_A": 0.14, "guest_Bader_charge_e": -0.4}}], "at_the_boundary": [{"form": "interstitial, 0.3 Å from the plane", "such_places_per_nm2": 39.05, "r²SCAN": {"nearest_site_of_the_clean_cell_A": 1.78, "guest_to_neighbours_A": {"Rh": [1.73, 1.79], "Al": [2.19, 2.46, 2.65]}, "guest_Voronoi_volume_A3": 9.9, "largest_move_of_the_host_A": 0.06, "segregation_energy_eV": -0.94}}, {"form": "interstitial, 2.8 Å from the plane", "such_places_per_nm2": 39.05, "r²SCAN": {"nearest_site_of_the_clean_cell_A": 1.44, "guest_to_neighbours_A": {"Rh": [1.63, 1.66], "Al": [2.03, 2.12, 2.14, 2.15]}, "guest_Voronoi_volume_A3": 7.3, "largest_move_of_the_host_A": 0.19, "segregation_energy_eV": -0.18}}], "lowest_form": {"segregation_energy_eV": {"r²SCAN": -0.94, "PBEsol": -0.96, "RPBE": -0.85}, "agreement": "The methods agree on the sign. In r²SCAN, PBEsol and RPBE the boundary binds the guest. They span 0.11 eV, or 11% of the largest."}, "cohesion": {"method": "The cell is parted at a weak cut, though not the weakest, by 13 Å of vacuum, with a dipole correction, and relaxed. The change in the work of separation is the guest's energy on the faces less that in its lowest form at the boundary (Rice and Wang's measure), so a positive one strengthens it and a negative one embrittles it. This is ideal brittle parting, with no plasticity, and it matters only as far as the guest gathers there. r²SCAN relaxed 3 of the potential's forms on the faces.", "lab_check": "Too few measurements could be compared to pass or fail our changes to cohesion in conducting compounds. r²SCAN had the right sign for 0 of 2 guests that mechanical tests find to strengthen NiAl's boundaries, or for 2 of 2 with the guest left where the cut finds it. No other compound was checked.", "doubts": ["Some of these results are doubtful; see the notes after them."], "with_the_guest_in_its_lowest_form_on_or_just_under_either_face": {"form": "added, 0.8 Å beyond the outermost plane of a face that ends in Al", "r²SCAN": {"guest_to_neighbours_A": {"Rh": [1.68], "Al": [1.94]}, "largest_move_of_the_host_A": 0.1, "guest_Bader_charge_e": -0.43, "change_in_work_function_eV": -0.15, "segregation_energy_eV": -2.21}, "change_in_work_of_separation_eV_per_guest": {"r²SCAN": -1.27, "PBEsol": -1.07, "RPBE": -1.12}, "at_this_coverage": {"r²SCAN": {"J_m2": -0.33, "percent_of_the_clean_work": -10.2}}, "agreement": "The methods agree on the sign. In r²SCAN, PBEsol and RPBE it lowers the work of this parting, which may not be the easiest. They span 0.20 eV, or 16% of the largest."}, "with_the_guest_left_where_that_cut_finds_it": "the same form", "notes_on_the_results": {"doubts": ["So its faces are metastable, and the value of a guest that disturbs them is unsure by up to about 0.3 eV."]}}, "structure": {"about": "The lowest form at the boundary, relaxed in r²SCAN, in Å, from the guest outwards. The boundary is normal to z.", "cell": [[8.425, 0.0, 0.0], [4.212, 7.296, 0.0], [0.0, 0.0, 24.867]], "atoms": "H 0.00 0.00 0.00; Rh 1.31 1.10 -0.28; Rh -0.75 -0.13 1.62; Al 1.40 -1.38 0.97; Rh -0.74 -0.12 -2.19; Al 1.39 -1.36 -1.51; Al -0.76 2.35 0.96; Rh -0.75 -2.57 -0.26; Al -0.76 2.34 -1.50; Al 1.36 1.10 2.47; Rh -2.87 1.11 -0.26; Al -2.88 -1.35 0.96; Al 1.37 1.10 -3.00; Al -2.86 -1.34 -1.50; Al -0.75 -2.55 2.45; Rh 3.46 -0.12 1.68; Rh 1.36 -1.33 3.41; Al -2.85 1.09 2.45; Al -0.74 -2.55 -2.98; Rh 3.47 -0.11 -2.21; Rh 1.36 3.52 1.68; Rh -0.74 2.31 3.41; Al -2.85 1.10 -2.98; Al 3.47 2.32 0.96; Al -0.74 -0.12 4.23; Rh 1.37 3.53 -2.20; Rh 1.37 -1.33 -3.95; Al 3.48 2.32 -1.50; Rh -2.84 -1.33 3.41; Rh -0.74 2.32 -3.95; Al -0.74 -0.11 -4.75; Rh -2.84 -1.33 -3.95; Rh 3.47 2.31 3.42; Rh 1.36 1.10 5.10; Al 3.47 -0.12 4.22; Rh -4.97 -2.54 -0.27; Al 1.36 3.53 4.22; Rh 3.47 2.32 -3.95; Rh -0.74 -2.55 5.10; Al 3.47 -0.11 -4.75; Rh 1.37 1.10 -5.63; Rh -2.85 1.10 5.10; Al 1.37 3.53 -4.75; Al -4.95 -2.55 2.47; Rh -0.74 -2.55 -5.63; Al 1.37 -1.33 5.96; Al -4.95 -2.55 -3.00; Rh -2.85 1.10 -5.63; Al -0.74 2.32 5.96; Al -2.85 -1.33 5.95; Al 1.37 -1.33 -6.49; Rh 5.57 3.52 1.69; Rh -0.74 -0.11 6.81; Al -0.74 2.32 -6.49; Rh 5.58 3.53 -2.22; Al -2.85 -1.33 -6.49; Al 3.47 2.32 5.96; Rh -0.74 -0.11 -7.35; Rh -4.95 -2.55 5.09; Rh 3.47 -0.11 6.81; Al 3.47 2.32 -6.49; Rh 1.37 3.53 6.81; Al 5.58 3.53 4.23; Al 1.37 1.10 7.69; Rh -4.95 -2.55 -5.63; Rh 3.47 -0.11 -7.34; Al -0.74 -2.55 7.69; Al 5.58 3.53 -4.76; Rh 1.37 3.54 -7.34; Al -2.85 1.10 7.69; Al 1.37 1.10 -8.23; Al -0.74 -2.54 -8.22; Rh 1.37 -1.33 8.49; Al -2.85 1.10 -8.22; Rh -0.74 2.32 8.49; Rh -2.85 -1.33 8.49; Rh 1.37 -1.33 -9.02; Rh -0.74 2.32 -9.02; Rh 3.47 2.32 8.49; Rh 5.58 3.53 6.81; Al -0.74 -0.11 9.46; Al -4.95 -2.54 7.69; Rh -2.85 -1.33 -9.02; Rh 5.58 3.54 -7.35; Al -4.95 -2.54 -8.23; Rh 3.47 2.32 -9.02; Al -0.74 -0.11 -9.99; Al 3.47 -0.11 9.46; Al 1.37 3.54 9.46; Rh 1.37 1.11 10.23; Rh -0.74 -2.54 10.23; Al 3.47 -0.11 -9.99; Rh -2.85 1.11 10.23; Al 1.37 3.54 -9.99; Rh 1.37 1.11 -10.77; Rh -0.74 -2.54 -10.77; Al 1.37 -1.33 10.94; Rh -2.85 1.11 -10.77; Al -0.74 2.32 10.94; Al -2.85 -1.33 10.94; Al 5.58 3.54 9.46; Al 1.37 -1.33 -11.48; Rh -4.95 -2.54 10.23; Al 3.47 2.32 10.94; Al -0.74 2.32 -11.48; Al -2.85 -1.33 -11.48; Al 5.58 3.54 -9.99; Rh -4.95 -2.54 -10.77; Rh -0.74 -0.11 12.17; Al 3.47 2.32 -11.48; Rh 3.47 -0.11 12.17; Rh 1.37 3.54 12.17; Rh 5.58 3.54 12.17"}, "run_times": ["relaxations with the learned potential PET-MAD, which propose the guest's sites, 3 runs (112 to 128 atoms): 103 to 150 s each on 16 vCPUs (AMD EPYC, Intel Xeon).", "r²SCAN relaxation, 11 runs (112 to 129 atoms): 116 to 719 s each on 8 vCPUs (AMD EPYC, Intel Xeon).", "r²SCAN single point, with a search for lower electronic states, in the DFT code, 4 runs (113 to 128 atoms): 417 to 694 s each on 16 vCPUs (AMD EPYC, Intel Xeon).", "r²SCAN single point, with a search for lower electronic states, in the DFT code, 3 runs (112 to 129 atoms): 30 to 45 s each on one H200.", "PBEsol stresses of the perfect crystal, for its lattice, in the DFT code (2 atoms): 10 s on 16 vCPUs (AMD EPYC).", "PBEsol single point, with a search for lower electronic states, in the DFT code, 5 runs (112 to 129 atoms): 21 to 28 s each on one H200.", "RPBE stresses of the perfect crystal, for its lattice, in the DFT code (2 atoms): 8 s on 16 vCPUs (AMD EPYC).", "RPBE single point, with a search for lower electronic states, in the DFT code, 5 runs (112 to 129 atoms): 23 to 31 s each on one H200.", "PBEsol single point, with a search for lower electronic states, in the DFT code (113 atoms): 211 s on 16 vCPUs (AMD EPYC).", "RPBE single point, with a search for lower electronic states, in the DFT code (113 atoms): 245 s on 16 vCPUs (AMD EPYC)."]}